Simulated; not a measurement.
{"what": "The passage of one Cr atom through monolayer 1T-TiS₂ with one S vacancy in the upper face.", "series": ["Metals through monolayer 1T-TiS₂ with one S vacancy in the upper face (the metal changes)", "Cr through openings in monolayer 1T-TiS₂ (the opening changes)", "Cr through sheets with one chalcogen vacancy in the upper face (the sheet changes)"], "method": "Plane-wave PAW DFT in our DFT code, with a smooth cutoff about 480 eV, Gaussian smearing of 0.05 eV, a dipole correction and a search for lower electronic states at each minimum and top. Structures, and every value that names no other method, are from r²SCAN+rVV10 on a shifted 2×2 k-mesh, at its own lattice constant. The values of HSE06+rVV10, rev-vdW-DF2, RPBE are single points at those structures, and not their own minima or saddles. HSE06's rVV10 has our DFT code's own fitted damping. RPBE has no dispersion. Each value under energies includes the change that r²SCAN+rVV10 gave on a shifted 4×4 k-mesh. The periodic cell is neutral, with one guest, and the sheet free-standing, with no substrate, metal film or field. Energies are static, with no zero-point or thermal terms, and with collinear spin and no spin–orbit coupling.", "search": "The learned potential PET-MAD-S 1.6 proposed the structures: it dropped the atom on up to ten spots of each face (or of one, where they're alike) and put it at 16 random places in the sheet, all within 2.6 Å of the defect's middle, and relaxed 13 ways through, of which 3 had their minima relaxed in DFT. The minima and tops given here were then relaxed in r²SCAN+rVV10, with every atom free and the cell fixed, the tops by a climbing elastic band. The atom was also dropped into the widest channel, and straight over the potential's best landing, in r²SCAN+rVV10 itself. The path is the lowest over all those hops, which may be joined through copies by symmetry. Hops that looked far lower than the highest weren't climbed. No path was tried on which the atom stays behind in place of one of the sheet's, so a lower route may exist.", "lab_check": "The barriers are unchecked, as we found no measured one for a metal's passage through a known opening. Against related measurements, mostly on supported sheets or bulk crystals, r²SCAN+rVV10 missed two of our marks. Taking a top under the free atom's energy plus 0.3 eV as passable, it gave 4 of 5 reported outcomes (3 of them inferred with DFT's help), but not the only one that was blocked, Au at bilayer silica. For K on graphene it gave a binding 46% (0.46 eV) stronger, and a height just over 7% lower, than those on graphite, against marks of 25% and 7%. It met our marks on 6 bond lengths in graphene's holes (1.2% off on average; 4 are EXAFS fits of N-doped carbon powders) and on adatoms' sites and magnetism (5 of 6 right, but not Co's site).", "known_errors": "The search can miss a lower path or minimum. A second one, with other random starts and twice the effort, moved 5 of 58 random cases' barriers by over 0.1 eV: one down by 0.4 eV (53%), and four up by 8 to 14%. Another learned potential led DFT to a barrier over 0.1 eV lower in 2 of 27 (by 4 to 5%), and to such a deeper minimum in 1 of 28 (by 7% of its binding). Cells about twice as large moved 10 barriers by 0.05 eV on average (1.5% of their mean, but 45% of the smallest), and their binding energies by up to 7%, though the cases that depend most on the k-mesh weren't among them. In 4 cases VASP, on the same structures, differed by up to 0.02 eV in the barrier (at most 8%) and up to 0.13 eV in the binding energy (29% of that one).", "definitions": "A minimum counts if the guest has pulled none of the sheet's atoms from its place and lies within 3.4 Å of the defect's axis, or else only where no other was found. A landing is the lowest such one that an atom dropped from that side relaxed into, which can lie within the sheet, or at which the proposed paths stopped at over 1.9 Å from the middle on that side, if the way from there has the same top. A barrier is the path's top over that landing, so it leaves out the energy to get away again afterwards. The binding energy is the free atom's and the empty sheet's, less that of the deepest minimum that counts, which needn't lie on the path. A height is over the sheet's middle plane, as that lies about the atom. The solid metal is antiferromagnetic bcc Cr.", "empty_sheet": {"cell": "Ti16S31", "unstrained_lattice_constant_A": 3.411, "faces_are_alike": false, "widest_straight_channel_radius_to_the_nuclei_A": 1.9, "cell_moment_muB": {"r²SCAN+rVV10": 1.98, "HSE06+rVV10": 2.0, "rev-vdW-DF2": 1.12, "RPBE": 1.4}, "work_function_of_the_upper_face_eV": 5.68, "about": "This is the lowest form that was found from starts near the plain cut. One whose atoms have hopped to other sites could be lower.", "largest_move_as_the_opening_relaxed_A": 0.4}, "free_atom_moment_muB": {"r²SCAN+rVV10": 6.0, "HSE06+rVV10": 6.0, "rev-vdW-DF2": 6.0, "RPBE": 6.0}, "outcome": "In r²SCAN+rVV10 the cell's moment is 2 μB at the upper landing and 0 at the top, so the barrier assumes that the spin changes freely on the way.", "energies": {"barrier_from_above_eV": {"r²SCAN+rVV10": 1.46, "HSE06+rVV10": 1.62, "rev-vdW-DF2": 0.95, "RPBE": 1.12}, "barrier_from_below_eV": {"r²SCAN+rVV10": 1.92, "HSE06+rVV10": 1.9, "rev-vdW-DF2": 1.48, "RPBE": 1.61}, "binding_energy_eV": {"r²SCAN+rVV10": 3.0, "HSE06+rVV10": 2.73, "rev-vdW-DF2": 3.13, "RPBE": 2.56}, "top_over_the_free_atom_eV": {"r²SCAN+rVV10": -1.08, "HSE06+rVV10": -0.83, "rev-vdW-DF2": -1.65, "RPBE": -0.95}, "deepest_minimum_over_the_solid_metal_eV": {"r²SCAN+rVV10": 0.75}, "top_over_the_solid_metal_eV": {"r²SCAN+rVV10": 2.67}, "deepest_minimum_over_an_adatom_on_the_perfect_sheet_eV": {"r²SCAN+rVV10": 0.27, "HSE06+rVV10": 0.0, "rev-vdW-DF2": 0.34, "RPBE": 0.33}, "top_over_an_adatom_on_the_perfect_sheet_eV": {"r²SCAN+rVV10": 2.19, "HSE06+rVV10": 1.9, "rev-vdW-DF2": 1.82, "RPBE": 1.94}}, "agreement": {"barrier_from_above": "The 4 functionals span 0.67 eV (46% of r²SCAN+rVV10's value), and agree on the sign.", "binding_energy": "The 4 functionals span 0.57 eV (19% of r²SCAN+rVV10's value), and agree on the sign.", "top_over_the_free_atom": "The 4 functionals span 0.82 eV (76% of r²SCAN+rVV10's value), and agree on the sign."}, "rates": {"about": "log₁₀ of the passages a second of an atom at the upper landing, by Arrhenius's law with an assumed, and not calculated, attempt frequency of 10¹³ per second. It leaves out getting away on the far side, and the atom's leaving by easier ways.", "at_100_C": {"r²SCAN+rVV10": -6.7, "HSE06+rVV10": -8.9, "rev-vdW-DF2": 0.2, "RPBE": -2.1, "spread_in_decades": 9.0}, "at_400_C": {"r²SCAN+rVV10": 2.1, "HSE06+rVV10": 0.9, "rev-vdW-DF2": 5.9, "RPBE": 4.6, "spread_in_decades": 5.0}}, "landing_from_above": {"height_A": 2.11, "nearest_neighbours_A": {"S": [2.29, 2.29], "Ti": [3.15, 3.15, 3.19]}, "guest_hirshfeld_moment_muB": 4.21, "guest_bader_charge_e": 0.88, "largest_move_of_a_sheet_atom_A": 0.14, "cell_moment_muB": {"r²SCAN+rVV10": 2.0, "HSE06+rVV10": 2.0, "rev-vdW-DF2": 2.33, "RPBE": 2.1}, "work_function_of_the_upper_face_eV": 5.26}, "landing_from_below": {"height_A": -2.35, "nearest_neighbours_A": {"S": [2.28, 2.28, 2.28], "Ti": [3.19, 3.19, 3.19]}, "guest_hirshfeld_moment_muB": 3.89, "guest_bader_charge_e": 1.04, "largest_move_of_a_sheet_atom_A": 0.16, "cell_moment_muB": {"r²SCAN+rVV10": 7.99, "HSE06+rVV10": 8.0, "rev-vdW-DF2": 2.31, "RPBE": 7.26}, "work_function_of_the_upper_face_eV": 5.66}, "top_of_the_path": {"height_A": 0.07, "nearest_neighbours_A": {"S": [2.3, 2.37, 2.42], "Ti": [2.53, 2.56, 3.01]}, "guest_hirshfeld_moment_muB": 2.74, "guest_bader_charge_e": 0.98, "sheet_bonds_opened": ["S–Ti from 2.39 to 4.00 Å"], "largest_move_of_a_sheet_atom_A": 0.98, "cell_moment_muB": {"r²SCAN+rVV10": 0.0, "HSE06+rVV10": 0.0, "rev-vdW-DF2": 0.4, "RPBE": 0.11}, "work_function_of_the_upper_face_eV": 5.62, "energy_of_bending_the_sheet_alone_eV": 2.7}, "lower_minimum_away_from_the_opening": {"under_the_deepest_that_counts_eV": 0.14, "height_A": 2.43, "from_the_axis_A": 3.97, "nearest_neighbours_A": {"S": [2.26, 2.28, 2.28], "Ti": [3.07, 3.14, 3.14]}}, "path": {"about": "From above to below, in r²SCAN+rVV10, without the finer mesh. Energies count from the landing from above, and the images' include the smearing's entropy.", "steps": [{"minimum_eV": 0.0, "height_A": 2.11, "nearest_neighbours_A": {"S": [2.29, 2.29], "Ti": [3.15, 3.15, 3.19]}}, {"hop": "climbed", "top_eV": 0.05, "images_height_A": [2.11, 1.87, 1.59, 1.31, 1.2], "images_eV": [0.0, 0.02, 0.05, -0.01, -0.03], "images_cell_moment_muB": [2.0, 2.0, 2.0, 2.0, 2.0]}, {"minimum_eV": -0.03, "height_A": 1.2, "nearest_neighbours_A": {"S": [2.26, 2.27, 2.33], "Ti": [2.79, 2.81, 2.88]}}, {"hop": "climbed", "top_eV": 1.46, "images_height_A": [1.2, 0.99, 0.53, 0.07, -0.77, -1.16, -1.29, -1.59, -1.57], "images_eV": [-0.03, 0.81, 0.87, 1.46, 1.24, 1.12, 1.11, 1.29, 1.27], "images_cell_moment_muB": [2.0, 2.0, 0.0, 0.0, 0.0, 0.0, 4.0, 2.0, 0.1], "its_dips_relaxed": [{"minimum_eV": 0.15, "height_A": -1.16, "nearest_neighbours_A": {"S": [2.17, 2.19, 2.23, 2.31], "Ti": [2.56, 2.72, 2.75]}}]}, {"minimum_eV": 1.28, "height_A": -1.57, "nearest_neighbours_A": {"S": [1.98, 2.2, 2.26, 2.26], "Ti": [2.72, 2.99, 3.14]}}, {"hop": "climbed", "top_eV": 1.33, "images_height_A": [-1.57, -1.72, -2.12, -2.31, -2.42, -2.39, -2.36, -2.34], "images_eV": [1.27, 1.32, 1.05, 1.07, 1.0, 0.66, 0.56, -0.46], "images_cell_moment_muB": [0.1, 3.9, 4.0, 4.0, 6.0, 4.1, 8.0, 8.0]}, {"minimum_eV": -0.46, "height_A": -2.35, "nearest_neighbours_A": {"S": [2.28, 2.28, 2.28], "Ti": [3.19, 3.19, 3.19]}}], "crosses_this_far_from_the_axis_A": 1.0, "higher_paths_tops_eV": [1.62]}, "structures": {"about": "Cartesian positions in Å, from r²SCAN+rVV10, of the guest and of 24 of the sheet's atoms about its way.", "cell": [[13.645, 0.0, 0.0], [-6.822, 11.817, 0.0], [0.0, 0.0, 17.0]], "empty": ["Ti -1.99 1.11 -0.25", "S -1.68 -0.97 -1.39", "Ti -3.43 4.00 0.07", "S -1.72 2.87 1.35", "S -3.55 2.06 -1.51", "Ti -0.02 -2.27 -0.25", "S 1.62 -2.92 1.35", "S 0.01 -4.10 -1.51", "Ti 2.00 1.15 -0.21", "S 3.35 0.04 1.37", "S 1.65 -0.95 -1.35", "Ti 0.01 3.92 -0.02", "S 1.71 2.89 1.37", "S 0.00 1.90 -1.35", "S -1.72 4.93 -1.38", "Ti 3.41 -1.94 -0.01", "S 3.56 2.05 -1.51", "Ti -5.21 0.97 0.05", "S -3.34 0.03 1.36", "S -5.14 -0.99 -1.39", "Ti -1.76 -4.99 0.05", "Ti -3.42 -1.97 0.00", "S -1.64 -2.91 1.36", "S -3.42 -3.96 -1.38"], "landing_from_above": ["Cr -1.43 -0.82 2.13", "Ti -1.97 1.19 -0.24", "S -1.64 -0.95 -1.26", "Ti -3.46 4.03 0.03", "S -1.69 2.89 1.38", "S -3.57 2.06 -1.52", "Ti 0.04 -2.30 -0.24", "S 1.66 -2.91 1.38", "S 0.00 -4.12 -1.52", "Ti 1.98 1.15 -0.25", "S 3.34 0.04 1.35", "S 1.67 -0.97 -1.38", "Ti 0.00 3.92 0.00", "S 1.71 2.87 1.35", "S -0.01 1.93 -1.38", "S -1.71 4.94 -1.39", "Ti 3.39 -1.97 -0.01", "S 3.55 2.05 -1.52", "Ti -5.22 1.02 0.03", "S -3.40 0.11 1.43", "S -5.12 -0.99 -1.36", "Ti -1.72 -5.03 0.03", "Ti -3.48 -2.01 0.00", "S -1.61 -3.00 1.43", "S -3.42 -3.94 -1.36"], "landing_from_below": ["Cr 0.00 0.00 -2.45", "Ti -2.01 1.16 -0.26", "S -1.76 -1.02 -1.43", "Ti -3.47 4.03 0.05", "S -1.70 2.86 1.35", "S -3.58 2.07 -1.53", "Ti 0.00 -2.33 -0.27", "S 1.62 -2.91 1.34", "S 0.00 -4.14 -1.53", "Ti 2.01 1.16 -0.27", "S 3.33 0.05 1.34", "S 1.76 -1.02 -1.43", "Ti 0.00 4.01 0.08", "S 1.70 2.86 1.35", "S 0.00 2.04 -1.43", "S -1.71 4.95 -1.37", "Ti 3.47 -2.01 0.08", "S 3.58 2.07 -1.53", "Ti -5.22 0.99 0.06", "S -3.33 0.05 1.34", "S -5.14 -1.00 -1.37", "Ti -1.75 -5.01 0.05", "Ti -3.47 -2.01 0.08", "S -1.62 -2.91 1.34", "S -3.43 -3.95 -1.37"], "top_of_the_path": ["Cr -0.90 -0.37 -0.02", "Ti -2.23 1.78 0.43", "S -1.66 -1.40 -1.94", "Ti -3.55 4.23 0.08", "S -1.81 3.43 1.88", "S -3.47 2.16 -1.41", "Ti 0.11 -2.61 -0.63", "S 1.57 -3.00 1.21", "S 0.02 -4.46 -1.83", "Ti 1.99 1.19 0.17", "S 3.41 -0.03 1.54", "S 1.46 -0.77 -1.16", "Ti 0.00 4.09 0.38", "S 1.76 3.00 1.67", "S -0.22 1.79 -0.71", "S -1.63 4.94 -1.24", "Ti 3.43 -1.98 0.04", "S 3.44 2.01 -1.32", "Ti -5.24 1.01 -0.16", "S -3.00 -0.21 1.17", "S -5.14 -0.95 -1.55", "Ti -1.74 -5.12 -0.15", "Ti -3.31 -2.11 -0.48", "S -1.54 -2.91 1.01", "S -3.46 -4.18 -1.60"]}, "run_times": ["relaxation with r²SCAN+rVV10 in our DFT code (3 atoms): 6 s on 8 vCPUs (AMD EPYC).", "starting structures, relaxed by the learned potential PET-MAD-S 1.6 (47 atoms): 35 s on 4 vCPUs (AMD EPYC).", "r²SCAN+rVV10 relaxations in our DFT code, with searches for lower electronic states, 43 runs (47 to 48 atoms): 149 to 3,196 s each on 16 vCPUs (AMD EPYC, AMD EPYC 9755, Intel Xeon, Intel Xeon 6975P-C).", "a search for resting places and paths, by the learned potential PET-MAD-S 1.6 (48 atoms): 1,080 s on 8 vCPUs (Intel Xeon).", "r²SCAN+rVV10 climbing elastic band in our DFT code, with a search for lower electronic states at its top, 12 runs (48 atoms): 1,149 to 6,024 s each on 16 vCPUs (AMD EPYC, AMD EPYC 9755, Intel Xeon).", "single points in our DFT code, with searches for lower electronic states, by r²SCAN+rVV10, rev-vdW-DF2, RPBE, 5 runs (1 to 48 atoms): 35 to 991 s each on 16 vCPUs (AMD EPYC, AMD EPYC 9755, Intel Xeon).", "HSE06+rVV10 single point in our DFT code, started from r²SCAN+rVV10's, with searches for lower electronic states, 3 runs (48 atoms): 40 to 63 s each on one H100.", "single points in our DFT code, with searches for lower electronic states, by r²SCAN+rVV10 (47 atoms): 219 s on 16 vCPUs (AMD EPYC).", "HSE06+rVV10 single point in our DFT code, started from r²SCAN+rVV10's, with searches for lower electronic states, 2 runs (1 to 47 atoms): 17 to 43 s each on one H200.", "r²SCAN+rVV10 relaxation of the solid metal in our DFT code (2 atoms): 10 s on 8 vCPUs (AMD EPYC)."]}